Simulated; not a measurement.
{"material": "amorphous B₀.₇Ga₀.₃O₁.₂₉N₀.₁₄ on GaAs", "family": "amorphous insulators on silicon, germanium and other cubic channels", "design": {"channel": "GaAs", "host": "B", "guest": "Ga", "share": 0.3, "nitrogen": 0.1}, "what": "one periodic stack of amorphous B₀.₇Ga₀.₃O₁.₂₉N₀.₁₄ and GaAs(001), with two interfaces", "formula": "Ga69As40B48N11O99", "method": "A stack is periodic, with two abrupt interfaces on GaAs(001), and has no native oxide, interlayer, hydrogen or fixed charge. Both of the channel's faces end in Ga. The insulator has just enough extra anions to take the electrons of the faces' cut bonds. The insulator was melted and quenched between the faces by the learned potential PET-MAD, with every mass set to 25 u, under restraints that keep the channel whole, its back bonds free of anions, the anions apart and the film unpolarised. Then r²SCAN relaxed it for up to about eight steps at one k-point, with the channel's inner planes held, and lined up the two sides by the potentials at their atoms. The insulator's edges are medians over 6 cells of the glass alone, which PET-MAD quenched and r²SCAN relaxed. They are from PBE0 with 1/ε∞ of exact exchange, in one snapshot of PET-MAD's zero-point and 300 K vibrations. The channel's edges are HSE06's at r²SCAN's lattice, with the valence edge raised as spin–orbit coupling raises r²SCAN's. The code is our DFT code, but for the channel's lattice and spin–orbit shift and the glass's ε∞, which are VASP's.", "check_against_measurements": {"summary": "This method failed its check, against internal photoemission from one group on 12 channels and photoemission from seven groups on silicon. Between channels, a change in the insulator's conduction edge over the channel's valence edge was 0.68 eV off (root mean square), where 0.5 was allowed and predicting no change gives 0.70. A change of insulator was 0.69 eV off for electrons, against 0.64, and 0.87 for holes, against 0.92. Without silica, both were about twice as far off as predicting no change. Against internal photoemission, the conduction edges of insulators other than silica lay 0.5 eV too low on silicon, on average, and 0.5 eV too high on germanium. Barriers for holes were 0.7 eV too high on average, and Al₂O₃'s and HfO₂'s on silicon 0.9 to 2.3 eV too high. Nine of the alloy channels weren't compared, SiGe among them. The channel's gap, which the barrier for electrons subtracts, is unchecked, as are the density, the permittivity and the bonds.", "properties": {}}, "caveats": ["The potential feels no long-range field, and it sets where the ions near the interface end up, and so the interface's dipole. Melting eight pairs again in r²SCAN moved their mean barriers by up to 0.7 eV, and the standard errors leave that out.", "A stack has a gap if r²SCAN gives it over 0.3 eV at its one k-point. The others are averaged in, and the mean is unsound if they are the majority.", "By our own rule, a cell is partly crystallised if its cations' strongest Bragg peak is over half a perfect crystal's. Glassy ones have 0.15 to 0.4 of it, and some lie between.", "The hybrid's gaps of these glasses can miss those of real films by about 2 eV either way. Silica's is 9.9 eV against a measured 8.9 (Afanas'ev and Stesmans, 2000)."], "this_stack": {"electron_barrier_ev": 1.817, "hole_barrier_ev": 4.107, "r2scan_gap_at_one_k_point_ev": 1.947}, "mean_of_all_stacks": {"electron_barrier_ev": 2.097, "hole_barrier_ev": 3.828, "percent_with_a_gap": 80.0}, "partly_crystallised": false, "strongest_bragg_peak_of_the_cations": 0.12, "mean_atom_of_the_channel_faces": {"bonds_to_insulator_anions": 2.0, "bonds_to_insulator_cations": 0.0, "bonds_along_the_face": 0.0, "share_with_under_four_bonds": 0.0}, "largest_force_left_ev_angstrom": 0.081, "quench_ps": 14.7, "structure_from_learned_potential": {"lattice_angstrom": [[11.336, 0.0, 0.0], [0.0, 11.336, 0.0], [0.0, 0.0, 34.236]], "sites_fractional": [["Ga", 0.0216, 0.987, 0.415], ["Ga", 0.2801, 0.2875, 0.4164], ["Ga", 0.9891, 0.4781, 0.4155], ["Ga", 0.2656, 0.7552, 0.414], ["Ga", 0.5376, 0.0337, 0.4056], ["Ga", 0.7604, 0.2459, 0.4098], ["Ga", 0.498, 0.4795, 0.4103], ["Ga", 0.7235, 0.7322, 0.4161], ["As", 0.1287, 0.3759, 0.3732], ["As", 0.3778, 0.136, 0.3731], ["As", 0.1357, 0.8683, 0.3711], ["As", 0.3787, 0.6209, 0.3727], ["As", 0.6335, 0.3696, 0.3695], ["As", 0.8947, 0.1215, 0.3739], ["As", 0.6298, 0.8727, 0.3708], ["As", 0.8721, 0.6226, 0.3767], ["Ga", 0.0051, 0.2526, 0.3313], ["Ga", 0.2558, 0.0026, 0.3317], ["Ga", 0.9993, 0.7471, 0.3328], ["Ga", 0.249, 0.5028, 0.3315], ["Ga", 0.5011, 0.2501, 0.3296], ["Ga", 0.7585, 0.0017, 0.3319], ["Ga", 0.4977, 0.751, 0.3311], ["Ga", 0.7544, 0.5035, 0.3312], ["As", 0.125, 0.125, 0.2897], ["As", 0.375, 0.375, 0.2897], ["As", 0.125, 0.625, 0.2897], ["As", 0.375, 0.875, 0.2897], ["As", 0.625, 0.125, 0.2897], ["As", 0.875, 0.375, 0.2897], ["As", 0.625, 0.625, 0.2897], ["As", 0.875, 0.875, 0.2897], ["Ga", 0.0, 0.0, 0.2483], ["Ga", 0.25, 0.25, 0.2483], ["Ga", 0.0, 0.5, 0.2483], ["Ga", 0.25, 0.75, 0.2483], ["Ga", 0.5, 0.0, 0.2483], ["Ga", 0.75, 0.25, 0.2483], ["Ga", 0.5, 0.5, 0.2483], ["Ga", 0.75, 0.75, 0.2483], ["As", 0.125, 0.375, 0.207], ["As", 0.375, 0.125, 0.207], ["As", 0.125, 0.875, 0.207], ["As", 0.375, 0.625, 0.207], ["As", 0.625, 0.375, 0.207], ["As", 0.875, 0.125, 0.207], ["As", 0.625, 0.875, 0.207], ["As", 0.875, 0.625, 0.207], ["Ga", 0.0, 0.25, 0.1656], ["Ga", 0.25, 0.0, 0.1656], ["Ga", 0.0, 0.75, 0.1656], ["Ga", 0.25, 0.5, 0.1656], ["Ga", 0.5, 0.25, 0.1656], ["Ga", 0.75, 0.0, 0.1656], ["Ga", 0.5, 0.75, 0.1656], ["Ga", 0.75, 0.5, 0.1656], ["As", 0.125, 0.125, 0.1242], ["As", 0.375, 0.375, 0.1242], ["As", 0.125, 0.625, 0.1242], ["As", 0.375, 0.875, 0.1242], ["As", 0.625, 0.125, 0.1242], ["As", 0.875, 0.375, 0.1242], ["As", 0.625, 0.625, 0.1242], ["As", 0.875, 0.875, 0.1242], ["Ga", 0.9948, 0.0034, 0.0817], ["Ga", 0.2513, 0.2525, 0.0816], ["Ga", 0.9907, 0.505, 0.0817], ["Ga", 0.2462, 0.757, 0.0837], ["Ga", 0.4963, 0.0037, 0.0829], ["Ga", 0.7462, 0.2547, 0.0824], ["Ga", 0.4889, 0.5077, 0.0836], ["Ga", 0.7498, 0.7523, 0.0815], ["As", 0.1189, 0.3782, 0.0431], ["As", 0.3773, 0.1268, 0.0387], ["As", 0.1216, 0.8766, 0.0422], ["As", 0.3739, 0.6432, 0.0414], ["As", 0.6136, 0.3837, 0.0439], ["As", 0.8752, 0.1377, 0.0389], ["As", 0.6168, 0.8774, 0.0422], ["As", 0.8657, 0.6266, 0.0371], ["Ga", 0.0287, 0.2389, 0.9967], ["Ga", 0.2311, 0.0139, 0.0006], ["Ga", 0.0093, 0.7466, 0.9992], ["Ga", 0.221, 0.5346, 0.0089], ["Ga", 0.5208, 0.2423, 0.9991], ["Ga", 0.732, 0.0169, 0.005], ["Ga", 0.5103, 0.745, 0.9946], ["Ga", 0.7043, 0.5244, 0.9984], ["N", 0.1113, 0.6272, 0.9785], ["Ga", 0.7674, 0.9898, 0.875], ["B", 0.8842, 0.1286, 0.8257], ["O", 0.8685, 0.9612, 0.49], ["N", 0.8209, 0.2471, 0.7288], ["O", 0.3019, 0.6479, 0.7673], ["B", 0.9804, 0.372, 0.5419], ["O", 0.7402, 0.8154, 0.4614], ["B", 0.3826, 0.433, 0.6931], ["B", 0.6593, 0.3497, 0.4987], ["Ga", 0.1247, 0.5973, 0.6228], ["O", 0.787, 0.4367, 0.9043], ["O", 0.4782, 0.5026, 0.5707], ["Ga", 0.6219, 0.9577, 0.7099], ["O", 0.5729, 0.9148, 0.6576], ["O", 0.8929, 0.7535, 0.7092], ["O", 0.3645, 0.9052, 0.6866], ["O", 0.3653, 0.4545, 0.6538], ["O", 0.8709, 0.9733, 0.558], ["O", 0.9688, 0.838, 0.9562], ["Ga", 0.2433, 0.5558, 0.8787], ["O", 0.9912, 0.3583, 0.7023], ["O", 0.4964, 0.296, 0.564], ["O", 0.379, 0.1655, 0.7903], ["B", 0.3228, 0.1779, 0.6126], ["O", 0.3039, 0.4591, 0.9703], ["B", 0.6597, 0.1463, 0.9325], ["O", 0.0699, 0.5549, 0.4541], ["O", 0.86, 0.2387, 0.809], ["O", 0.2728, 0.1295, 0.5792], ["O", 0.7581, 0.5766, 0.4853], ["B", 0.8293, 0.9582, 0.5951], ["O", 0.3901, 0.1175, 0.6378], ["O", 0.2948, 0.0535, 0.8411], ["B", 0.8065, 0.979, 0.5238], ["O", 0.1059, 0.5413, 0.9085], ["Ga", 0.1963, 0.2375, 0.5425], ["O", 0.0129, 0.1565, 0.6136], ["O", 0.1674, 0.7204, 0.5933], ["O", 0.8006, 0.6218, 0.5767], ["Ga", 0.6286, 0.8859, 0.9306], ["O", 0.5359, 0.0528, 0.8231], ["O", 0.8782, 0.3608, 0.4391], ["O", 0.7614, 0.8237, 0.6629], ["Ga", 0.9705, 0.3629, 0.8168], ["O", 0.4896, 0.007, 0.7325], ["O", 0.1035, 0.5128, 0.6733], ["B", 0.8975, 0.552, 0.5821], ["O", 0.4435, 0.2062, 0.8821], ["Ga", 0.493, 0.0527, 0.8746], ["B", 0.1751, 0.1118, 0.4714], ["O", 0.6207, 0.6424, 0.9773], ["Ga", 0.402, 0.7605, 0.8714], ["Ga", 0.414, 0.9583, 0.6344], ["B", 0.2097, 0.829, 0.5935], ["B", 0.5872, 0.4982, 0.7795], ["O", 0.3672, 0.8901, 0.5008], ["O", 0.5701, 0.6687, 0.538], ["O", 0.9044, 0.9776, 0.9077], ["O", 0.2947, 0.9496, 0.9566], ["O", 0.3391, 0.3858, 0.9041], ["B", 0.3542, 0.3945, 0.945], ["O", 0.5755, 0.6162, 0.7744], ["O", 0.2137, 0.1019, 0.5107], ["N", 0.8316, 0.6173, 0.7603], ["B", 0.8741, 0.416, 0.878], ["Ga", 0.6102, 0.0882, 0.4839], ["Ga", 0.2027, 0.8599, 0.6804], ["N", 0.6826, 0.0052, 0.5229], ["O", 0.9107, 0.4162, 0.7622], ["O", 0.6302, 0.1343, 0.9726], ["O", 0.3125, 0.7532, 0.8267], ["O", 0.9728, 0.5769, 0.6111], ["Ga", 0.7018, 0.7112, 0.775], ["B", 0.5022, 0.1334, 0.7978], ["O", 0.7751, 0.304, 0.4964], ["Ga", 0.33, 0.0109, 0.5433], ["B", 0.81, 0.4955, 0.7676], ["O", 0.2385, 0.4931, 0.6008], ["Ga", 0.2674, 0.7604, 0.5167], ["O", 0.6219, 0.5984, 0.4316], ["O", 0.3601, 0.6373, 0.5392], ["N", 0.6356, 0.0452, 0.9065], ["B", 0.504, 0.2195, 0.5332], ["B", 0.8153, 0.1512, 0.7006], ["O", 0.1199, 0.0177, 0.4556], ["Ga", 0.4342, 0.3106, 0.76], ["O", 0.9769, 0.3563, 0.5013], ["O", 0.4376, 0.2977, 0.9492], ["O", 0.7006, 0.8228, 0.7294], ["O", 0.1634, 0.9431, 0.8828], ["N", 0.7016, 0.4384, 0.7764], ["B", 0.093, 0.6172, 0.6966], ["B", 0.2709, 0.973, 0.8714], ["O", 0.972, 0.3104, 0.9524], ["O", 0.4598, 0.111, 0.5296], ["B", 0.204, 0.0216, 0.7402], ["O", 0.8966, 0.9908, 0.6268], ["N", 0.4858, 0.8434, 0.9506], ["Ga", 0.6008, 0.9531, 0.5651], ["O", 0.5525, 0.7292, 0.8575], ["O", 0.0317, 0.6162, 0.73], ["O", 0.2098, 0.7125, 0.4659], ["O", 0.7043, 0.3929, 0.9659], ["O", 0.9563, 0.3253, 0.8832], ["B", 0.6802, 0.8827, 0.6404], ["O", 0.3374, 0.6531, 0.9041], ["O", 0.7892, 0.0562, 0.829], ["O", 0.9057, 0.4564, 0.5564], ["O", 0.4854, 0.4354, 0.7871], ["B", 0.3021, 0.4099, 0.6241], ["O", 0.8843, 0.4722, 0.8435], ["O", 0.6566, 0.1314, 0.433], ["B", 0.4756, 0.6095, 0.5495], ["B", 0.2834, 0.0881, 0.8035], ["B", 0.9346, 0.1001, 0.638], ["O", 0.4892, 0.0041, 0.458], ["Ga", 0.0462, 0.05, 0.8845], ["B", 0.1363, 0.6164, 0.4781], ["O", 0.082, 0.182, 0.9106], ["O", 0.7343, 0.0647, 0.703], ["O", 0.4128, 0.3266, 0.7081], ["O", 0.383, 0.8518, 0.4316], ["O", 0.7117, 0.2437, 0.9171], ["N", 0.2306, 0.5487, 0.8256], ["O", 0.3848, 0.3944, 0.434], ["B", 0.9187, 0.6632, 0.7349], ["B", 0.0405, 0.4027, 0.6705], ["O", 0.2411, 0.8929, 0.6268], ["O", 0.0462, 0.3558, 0.6346], ["B", 0.4123, 0.2847, 0.9071], ["O", 0.9936, 0.1037, 0.8377], ["B", 0.7384, 0.3597, 0.9305], ["O", 0.7122, 0.8353, 0.8854], ["O", 0.5769, 0.2489, 0.5017], ["O", 0.8991, 0.155, 0.6711], ["B", 0.8771, 0.3444, 0.4797], ["B", 0.1069, 0.5863, 0.9425], ["O", 0.6234, 0.4244, 0.4665], ["B", 0.3138, 0.5406, 0.7505], ["B", 0.9069, 0.3363, 0.7297], ["B", 0.5397, 0.4072, 0.558], ["O", 0.7183, 0.7962, 0.8189], ["O", 0.2838, 0.3624, 0.5258], ["N", 0.0578, 0.3015, 0.5648], ["Ga", 0.2523, 0.5032, 0.545], ["N", 0.7112, 0.9154, 0.6021], ["O", 0.3655, 0.5333, 0.7149], ["O", 0.1465, 0.7063, 0.6759], ["O", 0.6409, 0.4236, 0.5362], ["O", 0.23, 0.8745, 0.556], ["O", 0.1204, 0.1162, 0.9865], ["B", 0.2014, 0.448, 0.8019], ["O", 0.2887, 0.2947, 0.6164], ["N", 0.3821, 0.9297, 0.8909], ["B", 0.8873, 0.9086, 0.9421], ["O", 0.193, 0.2166, 0.4538], ["O", 0.1364, 0.9405, 0.7212], ["O", 0.2978, 0.0743, 0.7213], ["O", 0.9077, 0.88, 0.428], ["B", 0.6562, 0.7806, 0.8521], ["O", 0.4492, 0.9336, 0.5813], ["B", 0.8379, 0.8851, 0.4602], ["B", 0.3842, 0.9072, 0.9359], ["B", 0.2835, 0.6541, 0.8075], ["Ga", 0.712, 0.5872, 0.5359], ["B", 0.4106, 0.9117, 0.4638], ["B", 0.3865, 0.9967, 0.7135], ["B", 0.037, 0.2717, 0.6055], ["B", 0.785, 0.7982, 0.7006], ["O", 0.2599, 0.4387, 0.7655], ["Ga", 0.7268, 0.2743, 0.7738], ["O", 0.1266, 0.3585, 0.8109], ["O", 0.1487, 0.6072, 0.5187], ["O", 0.196, 0.0483, 0.7797], ["O", 0.7729, 0.9204, 0.9597], ["B", 0.6717, 0.5349, 0.4621], ["O", 0.5712, 0.2082, 0.7754], ["B", 0.0053, 0.2709, 0.9165]]}, "structure_after_r2scan": {"lattice_angstrom": [[11.336, 0.0, 0.0], [0.0, 11.336, 0.0], [0.0, 0.0, 34.236]], "sites_fractional": [["Ga", 0.0177, 0.9852, 0.4141], ["Ga", 0.2774, 0.2856, 0.4167], ["Ga", 0.9851, 0.4757, 0.4152], ["Ga", 0.2621, 0.7543, 0.4134], ["Ga", 0.5338, 0.031, 0.4055], ["Ga", 0.7573, 0.2442, 0.4099], ["Ga", 0.4931, 0.4779, 0.4096], ["Ga", 0.7209, 0.7282, 0.4163], ["As", 0.1269, 0.3747, 0.3735], ["As", 0.3757, 0.1348, 0.3736], ["As", 0.1335, 0.8673, 0.3706], ["As", 0.3763, 0.6206, 0.3726], ["As", 0.6307, 0.3683, 0.3698], ["As", 0.8925, 0.121, 0.374], ["As", 0.6283, 0.8709, 0.3714], ["As", 0.8697, 0.6202, 0.3769], ["Ga", 0.0041, 0.2518, 0.3311], ["Ga", 0.2546, 0.0018, 0.3315], ["Ga", 0.9971, 0.7452, 0.3326], ["Ga", 0.2474, 0.501, 0.3313], ["Ga", 0.4996, 0.2486, 0.3297], ["Ga", 0.7567, 0.0005, 0.3321], ["Ga", 0.4971, 0.7504, 0.331], ["Ga", 0.7526, 0.5015, 0.3311], ["As", 0.125, 0.125, 0.2897], ["As", 0.375, 0.375, 0.2897], ["As", 0.125, 0.625, 0.2897], ["As", 0.375, 0.875, 0.2897], ["As", 0.625, 0.125, 0.2897], ["As", 0.875, 0.375, 0.2897], ["As", 0.625, 0.625, 0.2897], ["As", 0.875, 0.875, 0.2897], ["Ga", 0.0, 0.0, 0.2483], ["Ga", 0.25, 0.25, 0.2483], ["Ga", 0.0, 0.5, 0.2483], ["Ga", 0.25, 0.75, 0.2483], ["Ga", 0.5, 0.0, 0.2483], ["Ga", 0.75, 0.25, 0.2483], ["Ga", 0.5, 0.5, 0.2483], ["Ga", 0.75, 0.75, 0.2483], ["As", 0.125, 0.375, 0.207], ["As", 0.375, 0.125, 0.207], ["As", 0.125, 0.875, 0.207], ["As", 0.375, 0.625, 0.207], ["As", 0.625, 0.375, 0.207], ["As", 0.875, 0.125, 0.207], ["As", 0.625, 0.875, 0.207], ["As", 0.875, 0.625, 0.207], ["Ga", 0.0, 0.25, 0.1656], ["Ga", 0.25, 0.0, 0.1656], ["Ga", 0.0, 0.75, 0.1656], ["Ga", 0.25, 0.5, 0.1656], ["Ga", 0.5, 0.25, 0.1656], ["Ga", 0.75, 0.0, 0.1656], ["Ga", 0.5, 0.75, 0.1656], ["Ga", 0.75, 0.5, 0.1656], ["As", 0.125, 0.125, 0.1242], ["As", 0.375, 0.375, 0.1242], ["As", 0.125, 0.625, 0.1242], ["As", 0.375, 0.875, 0.1242], ["As", 0.625, 0.125, 0.1242], ["As", 0.875, 0.375, 0.1242], ["As", 0.625, 0.625, 0.1242], ["As", 0.875, 0.875, 0.1242], ["Ga", 0.9959, 0.0015, 0.0819], ["Ga", 0.252, 0.2509, 0.0814], ["Ga", 0.9916, 0.5044, 0.0819], ["Ga", 0.2454, 0.758, 0.0838], ["Ga", 0.4987, 0.0012, 0.0836], ["Ga", 0.7497, 0.2511, 0.0823], ["Ga", 0.4907, 0.5055, 0.0839], ["Ga", 0.7519, 0.7494, 0.0815], ["As", 0.1164, 0.3752, 0.0433], ["As", 0.3794, 0.1207, 0.0396], ["As", 0.1207, 0.8754, 0.0412], ["As", 0.3728, 0.6402, 0.0427], ["As", 0.616, 0.3792, 0.0444], ["As", 0.8761, 0.1301, 0.0377], ["As", 0.6152, 0.8709, 0.0429], ["As", 0.8658, 0.6221, 0.0365], ["Ga", 0.0285, 0.2332, 0.9969], ["Ga", 0.2326, 0.0116, 0.0002], ["Ga", 0.0107, 0.7401, 0.9991], ["Ga", 0.2231, 0.5285, 0.0103], ["Ga", 0.5249, 0.2332, 0.0017], ["Ga", 0.7303, 0.0069, 0.0052], ["Ga", 0.5074, 0.7373, 0.9962], ["Ga", 0.7032, 0.5184, 0.9982], ["N", 0.1128, 0.6187, 0.9788], ["Ga", 0.7516, 0.9759, 0.8743], ["B", 0.8748, 0.108, 0.8249], ["O", 0.8649, 0.9622, 0.4884], ["N", 0.8181, 0.2322, 0.728], ["O", 0.2852, 0.61, 0.7702], ["B", 0.9767, 0.367, 0.5421], ["O", 0.7388, 0.8115, 0.4618], ["B", 0.3724, 0.4083, 0.6925], ["B", 0.6558, 0.3441, 0.4989], ["Ga", 0.1248, 0.588, 0.6224], ["O", 0.7861, 0.424, 0.9042], ["O", 0.4772, 0.4983, 0.5711], ["Ga", 0.6227, 0.9411, 0.7096], ["O", 0.5726, 0.9063, 0.6569], ["O", 0.8887, 0.7285, 0.7062], ["O", 0.3641, 0.8881, 0.6857], ["O", 0.3666, 0.4323, 0.6527], ["O", 0.8692, 0.9645, 0.5567], ["O", 0.9652, 0.831, 0.9563], ["Ga", 0.2508, 0.5186, 0.8833], ["O", 0.9937, 0.3405, 0.7029], ["O", 0.4957, 0.2913, 0.5655], ["O", 0.3729, 0.1473, 0.7912], ["B", 0.3098, 0.1646, 0.6136], ["O", 0.3256, 0.4469, 0.9774], ["B", 0.653, 0.1367, 0.9332], ["O", 0.0647, 0.552, 0.4542], ["O", 0.8521, 0.219, 0.8085], ["O", 0.2669, 0.1197, 0.579], ["O", 0.7564, 0.5705, 0.4848], ["B", 0.8288, 0.9493, 0.5938], ["O", 0.3797, 0.1053, 0.6384], ["O", 0.2881, 0.0314, 0.8406], ["B", 0.8043, 0.9758, 0.5227], ["O", 0.1094, 0.5113, 0.9122], ["Ga", 0.1897, 0.2284, 0.5421], ["O", 0.0181, 0.1455, 0.6146], ["O", 0.1825, 0.7048, 0.5929], ["O", 0.7971, 0.6184, 0.5762], ["Ga", 0.6198, 0.8745, 0.9316], ["O", 0.5295, 0.0391, 0.8253], ["O", 0.874, 0.3574, 0.4392], ["O", 0.7595, 0.8107, 0.661], ["Ga", 0.9675, 0.3357, 0.818], ["O", 0.4895, 0.9861, 0.7326], ["O", 0.095, 0.4973, 0.6717], ["B", 0.8965, 0.5519, 0.5815], ["O", 0.4203, 0.187, 0.8844], ["Ga", 0.4815, 0.0373, 0.8764], ["B", 0.1731, 0.1071, 0.4707], ["O", 0.622, 0.6401, 0.9783], ["Ga", 0.3933, 0.7372, 0.8724], ["Ga", 0.4128, 0.9481, 0.634], ["B", 0.2117, 0.8177, 0.5927], ["B", 0.5865, 0.4822, 0.7763], ["O", 0.3665, 0.8844, 0.5008], ["O", 0.5688, 0.6646, 0.5383], ["O", 0.8903, 0.9558, 0.9057], ["O", 0.2841, 0.9373, 0.9561], ["O", 0.3269, 0.3697, 0.9093], ["B", 0.358, 0.3799, 0.9498], ["O", 0.5742, 0.5995, 0.7694], ["O", 0.2128, 0.0948, 0.5101], ["N", 0.8326, 0.5995, 0.76], ["B", 0.8712, 0.3973, 0.8779], ["Ga", 0.609, 0.0855, 0.4833], ["Ga", 0.2023, 0.844, 0.6791], ["N", 0.6815, 0.0045, 0.5228], ["O", 0.9115, 0.3974, 0.7627], ["O", 0.631, 0.1251, 0.9737], ["O", 0.2989, 0.7182, 0.8289], ["O", 0.9734, 0.5836, 0.6093], ["Ga", 0.7007, 0.6933, 0.7734], ["B", 0.4969, 0.1175, 0.7991], ["O", 0.7714, 0.2974, 0.4964], ["Ga", 0.3268, 0.004, 0.5426], ["B", 0.8113, 0.4776, 0.7678], ["O", 0.2348, 0.4786, 0.6012], ["Ga", 0.267, 0.7535, 0.5159], ["O", 0.618, 0.5938, 0.432], ["O", 0.3599, 0.6296, 0.5381], ["N", 0.6257, 0.0352, 0.9077], ["B", 0.5018, 0.2137, 0.5348], ["B", 0.8134, 0.1364, 0.7001], ["O", 0.1174, 0.0139, 0.4547], ["Ga", 0.4231, 0.2929, 0.7604], ["O", 0.9721, 0.3525, 0.5015], ["O", 0.4383, 0.2813, 0.9505], ["O", 0.7016, 0.8052, 0.7279], ["O", 0.1543, 0.9236, 0.882], ["N", 0.7013, 0.4224, 0.7756], ["B", 0.0921, 0.6002, 0.6957], ["B", 0.2623, 0.9518, 0.8711], ["O", 0.964, 0.2975, 0.9524], ["O", 0.4591, 0.1043, 0.5323], ["B", 0.202, 0.0008, 0.7402], ["O", 0.8988, 0.9791, 0.6254], ["N", 0.4775, 0.8342, 0.9522], ["Ga", 0.5984, 0.9502, 0.5644], ["O", 0.5402, 0.7085, 0.8542], ["O", 0.032, 0.6003, 0.7293], ["O", 0.2074, 0.7078, 0.4655], ["O", 0.6956, 0.3877, 0.965], ["O", 0.947, 0.3003, 0.883], ["B", 0.6796, 0.8746, 0.6394], ["O", 0.3383, 0.6279, 0.9063], ["O", 0.7789, 0.037, 0.8279], ["O", 0.9053, 0.4536, 0.557], ["O", 0.4842, 0.4208, 0.7836], ["B", 0.2939, 0.3932, 0.6245], ["O", 0.8867, 0.452, 0.8432], ["O", 0.6538, 0.1291, 0.4329], ["B", 0.4747, 0.6039, 0.5491], ["B", 0.2775, 0.0692, 0.8035], ["B", 0.9361, 0.0879, 0.6373], ["O", 0.4855, 0.0026, 0.4585], ["Ga", 0.0326, 0.0253, 0.8833], ["B", 0.134, 0.6117, 0.4777], ["O", 0.059, 0.1505, 0.9137], ["O", 0.7358, 0.0474, 0.7036], ["O", 0.4113, 0.3059, 0.7077], ["O", 0.3791, 0.8515, 0.4312], ["O", 0.7018, 0.2351, 0.9172], ["N", 0.2357, 0.5068, 0.83], ["O", 0.3816, 0.3932, 0.4345], ["B", 0.9175, 0.6433, 0.7337], ["B", 0.0298, 0.3885, 0.6696], ["O", 0.2366, 0.8832, 0.6263], ["O", 0.017, 0.35, 0.6328], ["B", 0.3999, 0.2662, 0.9103], ["O", 0.9847, 0.0834, 0.8365], ["B", 0.7316, 0.3503, 0.9303], ["O", 0.6903, 0.8247, 0.8837], ["O", 0.5727, 0.2437, 0.5027], ["O", 0.8952, 0.142, 0.6699], ["B", 0.8729, 0.3403, 0.4797], ["B", 0.1071, 0.5687, 0.9441], ["O", 0.62, 0.4187, 0.467], ["B", 0.3001, 0.5052, 0.7525], ["B", 0.9068, 0.3192, 0.7298], ["B", 0.5385, 0.4025, 0.5587], ["O", 0.711, 0.7758, 0.8181], ["O", 0.2798, 0.3536, 0.5278], ["N", 0.0504, 0.291, 0.5645], ["Ga", 0.2507, 0.4971, 0.5451], ["N", 0.7098, 0.911, 0.6015], ["O", 0.3345, 0.5032, 0.7144], ["O", 0.148, 0.6884, 0.6752], ["O", 0.6395, 0.4184, 0.5367], ["O", 0.2278, 0.8658, 0.5556], ["O", 0.1509, 0.1401, 0.9877], ["B", 0.2032, 0.4079, 0.8064], ["O", 0.2656, 0.2782, 0.6196], ["N", 0.3728, 0.9089, 0.8909], ["B", 0.878, 0.8932, 0.9415], ["O", 0.1907, 0.214, 0.4544], ["O", 0.1358, 0.9198, 0.7207], ["O", 0.2977, 0.0532, 0.7222], ["O", 0.9036, 0.8778, 0.4268], ["B", 0.6428, 0.7635, 0.8503], ["O", 0.448, 0.9244, 0.5814], ["B", 0.8348, 0.8834, 0.4591], ["B", 0.3747, 0.8924, 0.9365], ["B", 0.2759, 0.6158, 0.8109], ["Ga", 0.7099, 0.5825, 0.5351], ["B", 0.4079, 0.9092, 0.4636], ["B", 0.3868, 0.977, 0.7136], ["B", 0.0293, 0.2622, 0.605], ["B", 0.7833, 0.78, 0.6985], ["O", 0.2622, 0.3976, 0.7693], ["Ga", 0.7211, 0.2578, 0.773], ["O", 0.1239, 0.3218, 0.8137], ["O", 0.1488, 0.601, 0.5183], ["O", 0.1904, 0.0295, 0.7793], ["O", 0.7658, 0.9051, 0.9599], ["B", 0.6682, 0.5291, 0.4618], ["O", 0.5652, 0.1915, 0.7763], ["B", 0.9916, 0.2476, 0.9175]]}, "definitions": "The barrier for holes is the channel's valence edge less the insulator's, and that for electrons is the insulator's conduction edge less the channel's. By our own rule, the glass's valence edge passes over one filled level for every 20 anions, which in oxides usually puts it 0.2 to 0.7 eV under the highest, and with nitrogen can put it further. Its conduction edge passes over up to as many empty levels that are spread over fewer than ten atoms.", "run_times": ["r²SCAN and HSE06 on the channel's crystal in our DFT code (8 atoms): 46 s on 16 vCPUs (Intel Xeon).", "melt, quench and vibrations of the glass with PET-MAD, 6 runs (131 atoms): 2,959 to 3,102 s each on 4 vCPUs (AMD EPYC).", "r²SCAN relaxation of the glass in our DFT code, 6 runs (131 atoms): 230 to 887 s each on 16 vCPUs (AMD EPYC, Intel Xeon).", "levels of the glass in our DFT code, once with HSE06 and twice with dielectric-dependent PBE0, 6 runs (131 atoms): 366 to 806 s each on 16 vCPUs (AMD EPYC, Intel Xeon).", "melt and quench of the insulator on the channel with PET-MAD, 10 runs (267 atoms): 1,077 to 2,590 s each on 16 vCPUs (AMD EPYC).", "r²SCAN relaxation of the stack in our DFT code, 10 runs (267 atoms): 258 to 478 s each on 16 vCPUs (AMD EPYC, Intel Xeon)."]}